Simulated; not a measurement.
{"formula": "Sc4PdGa12", "space_group": "Im-3m", "property": "electric field gradients and quadrupole couplings", "method": {"name": "r²SCAN", "program": "dft", "known_error": "In our tests on 74 crystals, 83 quadrupole couplings of various elements lay typically 10% from the measured ones, and within 25% four times in five, though small ones can be far off."}, "caution": "Some of these results are doubtful; see the notes after them.", "structure": {"cell": {"a": 8.329}, "sites": [["Sc", "8c", 0.25, 0.25, 0.25], ["Pd", "2a", 0, 0, 0], ["Ga", "12d", 0.25, 0, 0.5], ["Ga", "12e", 0.2963, 0, 0]], "relaxed_in": "r²SCAN", "starting_structure": "a calculated one from the Alexandria database"}, "values": {"sites": null}, "ground_state": {"method": "r²SCAN", "program": "dft", "energy_above_hull_meV_per_atom": 3, "magnetic_order": "none"}, "notes_on_the_results": {"notes": ["The gradients are for atoms at rest. Vzz is the tensor's principal value of largest size, in 10²¹ V/m², and η its asymmetry. C_Q is the size of eQVzz/h, for ⁶⁹Ga, which has spin 3/2 and Q = +171 mb (Stone, IAEA, INDC(NDS)-0833, 2021). A site's number counts its element's sites in the structure's order. None is given as a value, since a gradient at Ga didn't settle.", "At Ga1, Vzz = +5.35 along ⟨100⟩ and η = 0, so ⁶⁹Ga has C_Q = 22.1 MHz and its NQR line at 11.1 MHz.", "The gradient at Ga2 didn't settle, since its Vzz of about −0.38 changes by 0.22 on a coarser mesh of k-points.", "By Löwdin's projections, Ga1's p orbital along the axis of Vzz holds 0.62 electrons, and the two across it 0.78 each on average. These counts move charge from anions to cations, so they compare only between sites with like neighbours, and to about 0.03 electron. In our tests an imbalance of under 0.2 electron followed the gradient poorly.", "Vzz at other sites: Sc +2.07, Pd 0 by symmetry.", "At another element's site that isn't called unsure, a coarser mesh of k-points may change the gradient by up to a quarter, or by 0.04 × 10²¹ V/m² where it is small."]}, "run_times": {"this_property": ["r²SCAN single point with electric field gradients (17 atoms, 9×9×9 k-mesh): 9 s on 16 vCPUs (AMD EPYC).", "r²SCAN single point with electric field gradients (17 atoms, 7×7×7 k-mesh): 17 s on 4 vCPUs (Intel Xeon).", "r²SCAN single point (17 atoms, 7×7×7 k-mesh): 25 s on 4 vCPUs (AMD EPYC).", "Together these used 5.2 vCPU-minutes."]}}